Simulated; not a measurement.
{"formula": "Mg16AuAl12", "space_group": "Cm", "property": "plasma frequency and Fermi velocity", "method": {"name": "r²SCAN", "program": "The DFT code and BoltzTraP2 26.3.1", "known_error": "In our tests on 28 metals, its plasma frequencies missed the measured ones by 13% in the median and were mostly too high, most of all in the magnets Fe and FeSn, at 1.7 and 2.6 times the measured."}, "notes": ["BoltzTraP2 interpolated the bands from 4411 irreducible k-points. The sums over the Fermi surface are at 300 K, without spin–orbit coupling. The plasma frequency is Drude's, unscreened. All electrons are taken to have one mean free path λ, which isn't calculated. Correlations that make electrons heavier are left out."], "caution": "The crystal's structure or ground state is in some doubt; see the notes after the results.", "values": {"plasma_frequency_eV": 3.99, "rms_fermi_velocity_1e5_m_per_s": 6.11, "resistivity_times_mean_free_path_1e-16_ohm_m2": 20.5, "lowest_plasma_frequency_eV": 3.96, "highest_plasma_frequency_eV": 4.02, "resistivity_times_mean_free_path_along_best_axis_1e-16_ohm_m2": 20.3, "resistivity_times_mean_free_path_along_worst_axis_1e-16_ohm_m2": 20.7}, "structure": {"cell": {"a": 10.411, "b": 14.578, "c": 9.006, "beta": 124.38}, "sites": [["Mg", "2a", 0, 0, 0], ["Mg", "2a", 0.0085, 0, 0.3516], ["Mg", "2a", 0.3132, 0, 0.0522], ["Mg", "2a", 0.3745, 0, 0.68], ["Mg", "4b", 0.0191, 0.3103, 0.6599], ["Mg", "4b", 0.0463, 0.3692, 0.3574], ["Mg", "4b", 0.2022, 0.2014, 0.0265], ["Mg", "4b", 0.33, 0.3237, 0.3536], ["Mg", "4b", 0.3489, 0.3402, 0.7465], ["Mg", "4b", 0.4467, 0.1547, 0.9472], ["Au", "2a", 0.673, 0, 0.6941], ["Al", "2a", 0.6412, 0, 0.1739], ["Al", "2a", 0.8217, 0, 0.5343], ["Al", "4b", 0.0981, 0.0936, 0.7105], ["Al", "4b", 0.1857, 0.1859, 0.5277], ["Al", "4b", 0.2305, 0.4066, 0.9849], ["Al", "4b", 0.2674, 0.0918, 0.3321], ["Al", "4b", 0.4979, 0.3128, 0.1603]], "relaxed_in": "r²SCAN", "starting_structure": "a calculated one from the Materials Project"}, "ground_state": {"method": "r²SCAN", "program": "dft", "energy_above_hull_meV_per_atom": 14, "magnetic_order": "none"}, "notes_on_the_results": {"notes": ["The plasma frequency is 4.02 eV along b, 4.00 at 4° from [10−1] and 3.96 at 6° from [101], with a root mean square of 3.99. On their own k-mesh, these sums have 0.32 states per eV and atom at the Fermi level.", "The resistivity times λ is 20.3 × 10⁻¹⁶ Ω m² at 3° from c, 20.6 at 3° from the normal to the bc plane and 20.7 along b, with a harmonic mean of 20.5.", "The remaining notes are on the crystal's structure and ground state.", "The crystal's relaxation began in space group P1 with 29 atoms in the primitive cell, and ended within 0.03 Å of the higher symmetry of space group Cm.", "Learned potentials relaxed some other structures of this formula and put them higher, and DFT didn't calculate them, so one may still be lower."]}, "run_times": {"this_property": ["r²SCAN single point with band energies, 13 runs (29 atoms, 96 k-points): from 46 s (bands at 76 k-points) to 4.0 min (bands at 1,103 k-points) on 16 vCPUs, summing to 35 min.", "BoltzTraP2, band interpolation and Boltzmann transport, 4 runs (29 atoms, 10 bands): from 6 s (76 irreducible k-points) to 13 s (1,576 irreducible k-points) on 4 vCPUs, summing to 31 s.", "BoltzTraP2, band interpolation and Boltzmann transport (29 atoms, 10 bands, 4,411 irreducible k-points): 41 s on 32 vCPUs (Intel Xeon).", "Together these used 9.8 vCPU-hours."]}}